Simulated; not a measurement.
{"formula": "CrO(PO4)", "space_group": "Pnma", "property": "dielectric response", "method": {"name": "r²SCAN+U (U = 1 eV on Cr) finite displacements for the vibrations and the Born charges, by forces and Berry phases, and HSE06 perturbation theory for the electronic permittivity, at 0 K, in its magnetic order", "program": "dft", "known_error": "In our tests of this method on magnetic insulators in which HSE06 gave a value, most of them with a U, the electronic permittivity was typically 5% from the measured one (12 crystals, whose mean errors reached 10%), and the static one typically 7% (15, many measured at room temperature, whose mean errors reached 21%)."}, "notes": ["Perturbation theory here doesn't take r²SCAN with spin, so the electronic permittivity is HSE06's, on the same structure.", "The indices and the reflectance, at normal incidence, hold well below the gap and above the vibrations, and the polarisability is by Clausius and Mossotti's relation. A single permittivity is a mean over directions, and the single index and the reflectance follow from the mean electronic permittivity. The principal indices are listed lowest first, and the birefringence is their spread.", "Tensors have x along a and y in the plane of a and b, and a Born tensor is that of the atom at its site's listed position, with a row for each direction of the field. An element's sites are numbered in the structure's order.", "The listed frequencies are harmonic, at Γ and transverse, with each degenerate set given once. Stability away from Γ wasn't calculated.", "The remaining notes are on the crystal's structure and ground state.", "In our tests on oxides, the gap in r²SCAN with a U missed measured ones by 0.5 eV on average, and was about as often too wide as too narrow.", "r²SCAN+U can choose the wrong magnetic order, or give one to a crystal that really has none."], "caution": "The crystal's structure or ground state is in some doubt; see the notes after the results.", "values": {"static_permittivity": 7.08, "electronic_permittivity": 3.54, "ionic_permittivity": 3.54, "refractive_index": 1.88, "principal_refractive_indices": [1.811, 1.843, 1.984], "birefringence": 0.172, "reflectance_below_the_gap": 0.093, "electronic_polarisability_Å3_per_formula_unit": 9.18, "static_permittivity_tensor": [[6.2, 0, 0], [0, 9.43, 0], [0, 0, 5.62]], "electronic_permittivity_tensor": [[3.4, 0, 0], [0, 3.94, 0], [0, 0, 3.28]], "born_charges_e": [{"site": "Cr", "mean": 3.95, "tensor": [[3.61, 0, 1.41], [0, 4.75, 0], [0.99, 0, 3.47]]}, {"site": "P", "mean": 4.89, "tensor": [[4.56, 0, -0.31], [0, 5.67, 0], [0.6, 0, 4.44]]}, {"site": "O1", "mean": -1.95, "tensor": [[-2.85, 0, -1.55], [0, -1.13, 0], [-1.02, 0, -1.88]]}, {"site": "O2", "mean": -1.97, "tensor": [[-1.75, 0, -1.4], [0, -1.01, 0], [-1.35, 0, -3.17]]}, {"site": "O3", "mean": -0.65, "tensor": [[-1.53, 0, 0.21], [0, -0.21, 0], [-0.02, 0, -0.2]]}, {"site": "O4", "mean": -2.13, "tensor": [[-1.02, 0.27, -0.23], [0.61, -4.04, 0.91], [-0.04, 0.77, -1.34]]}], "infrared_active_frequencies_cm-1": [115, 135, 138, 167, 227, 263, 275, 285, 300, 313, 332, 363, 376, 448, 450, 465, 469, 573, 602, 605, 634, 656, 949, 996, 1001, 1033, 1044, 1070, 1087, 1150, 1159], "permittivity_that_each_adds": [0.0, 0.0, 0.0, 0.0, 0.0, 0.09, 0.0, 0.0, 0.12, 0.09, 0.0, 0.25, 0.49, 0.62, 0.0, 0.0, 0.43, 0.18, 0.01, 0.0, 0.0, 0.0, 0.57, 0.29, 0.26, 0.05, 0.03, 0.03, 0.0, 0.02, 0.0], "other_optical_frequencies_cm-1": [68, 72, 89, 93, 115, 128, 137, 142, 146, 193, 198, 200, 220, 253, 256, 286, 294, 303, 317, 319, 325, 328, 378, 381, 387, 391, 396, 431, 437, 457, 469, 478, 561, 572, 572, 606, 612, 632, 663, 949, 951, 955, 995, 1010, 1015, 1030, 1058, 1074, 1086, 1138], "highest_polar_longitudinal_frequency_cm-1": 1189}, "structure": {"cell": {"a": 7.92, "b": 6.003, "c": 7.062}, "sites": [["Cr", "4c", 0.1891, 0.25, 0.2089], ["P", "4c", 0.3804, 0.25, 0.6081], ["O", "4c", 0.0514, 0.25, 0.9927], ["O", "4c", 0.2329, 0.25, 0.4685], ["O", "4c", 0.3688, 0.25, 0.1273], ["O", "8d", 0.1325, 0.5485, 0.2422]], "relaxed_in": "r²SCAN+U (U = 1 eV on Cr)", "starting_structure": "a calculated one from the Alexandria database"}, "ground_state": {"method": "r²SCAN+U", "program": "dft", "energy_above_hull_meV_per_atom": 32, "magnetic_order": "antiferromagnetic"}, "notes_on_the_results": {"notes": ["Of the 3.54 that the ions add to the mean permittivity, 0.62 comes from the vibration at 448 cm⁻¹ (kinetic energy 86% O), 0.57 from that at 949 cm⁻¹ (61% O and 39% P) and 0.49 from that at 376 cm⁻¹ (48% O and 46% Cr). The lowest vibration that adds 0.1 or more is at 300 cm⁻¹ (96% O), and adds 0.12. The polar vibrations' mean frequency, weighted by what each adds and taken over inverse squares, is 472 cm⁻¹.", "The lowest optical vibration's kinetic energy is 66% O and 29% Cr, and the highest one's 69% O and 31% P.", "The structure's symmetry forbids piezoelectricity.", "For comparison, the crystal was relaxed again and calculated wholly in PBEsol, with a U of 2.8 eV on Cr. Its volume there is 1.6% larger. Its gap on the k-mesh is then 1.59 eV. That gives a mean electronic permittivity of 4.21 and a static one of 7.81, with the lowest vibration at 64 cm⁻¹. That relaxation, and any run in PBEsol with phonons or Berry phases, count in this record's times, but not in its values.", "The remaining notes are on the crystal's structure and ground state.", "Another structure of this formula, one from the Materials Project in space group P4/n, lies 6 meV per atom below the crystal."]}, "run_times": {"this_property": ["r²SCAN+U finite-difference Γ-point phonons with their ground state (28 atoms, 48 k-points, spin-polarised): 12 min on 16 vCPUs (AMD EPYC).", "r²SCAN+U single point with Berry-phase polarisation, 27 runs (28 atoms, 80 k-points, spin-polarised): 20 to 37 s each on 16 vCPUs (AMD EPYC), summing to 13 min.", "HSE06 single point (28 atoms, 3×3×3 k-mesh, spin-polarised): 5.3 min on 16 vCPUs (AMD EPYC).", "HSE06 DFPT permittivity and Born charges with their ground state (28 atoms, 3×3×3 k-mesh, further k-points of its own for the field's response, spin-polarised): 7.9 min on 32 vCPUs (Intel Xeon).", "PBEsol+U single point, 2 runs (28 atoms, 36 k-points, spin-polarised): 27 to 28 s each on 4 vCPUs (AMD EPYC).", "PBEsol+U single point (28 atoms, 120 k-points, spin-polarised): 21 s on 16 vCPUs (AMD EPYC).", "PBEsol+U search for the lowest filling of the orbitals (28 atoms, 8 k-points, spin-polarised, light settings): 18 s on 4 vCPUs (AMD EPYC).", "PBEsol+U relaxation (28 atoms, 36 k-points, spin-polarised, 7 steps): 23 s on 16 vCPUs (AMD EPYC).", "PBEsol+U single point with band energies, 2 runs (28 atoms, 120 k-points, spin-polarised): 22 s (bands at 4 k-points) and 45 s (bands at 55 k-points) on 16 vCPUs (AMD EPYC).", "PBEsol+U DFPT Γ-point phonons, permittivity and Born charges with their ground state (28 atoms, 48 k-points, further k-points of its own for the field's response, spin-polarised): 3.9 min on 16 vCPUs (AMD EPYC).", "Together these used 14 vCPU-hours."]}}